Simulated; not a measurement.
{"formula": "Cs2Na2USe4", "space_group": "C2/m", "property": "electric field gradients and quadrupole couplings", "method": {"name": "r²SCAN+rVV10", "program": "dft", "known_error": "In our tests on 74 crystals, none a known magnet or with a U, 83 quadrupole couplings lay typically 10% from the measured ones, but small ones can be far off, and in four salts with nearly degenerate d orbitals Fe's Mössbauer splittings were mostly 1.6 to 3 times too large."}, "notes": ["The gradients are for atoms at rest. Vzz is the tensor's principal value of largest size. A coupling is the size of eQVzz/h, for the isotope's tabulated quadrupole moment Q (Stone, IAEA, INDC(NDS)-0833, 2021). A site's number counts its element's sites in the structure's order.", "Spin–orbit coupling is left out, which can move the gradients at and beside U. In our tests it moved some heavy elements' by next to nothing, and Bi's in Bi₂Se₃ by over half.", "The gradients are those of the magnetic state, whose order, uneven filling of the orbitals or slight distortion can give a site a gradient or an asymmetry that the structure's symmetry forbids. Where it makes a site's atoms differ, the largest is given. An NQR line leaves out the hyperfine field of that order, which would split it.", "The remaining notes are on the crystal's structure and ground state.", "A partly filled 5f shell has several states in r²SCAN, and a calculation can end in one that is up to 0.1 eV per atom above the lowest, with another gap and another ranking of the magnetic orders.", "The ground state's moments on uranium are the spins alone, without the orbital moments that spin–orbit coupling brings. The real moments on uranium, and their order, may be quite different, or they may vanish.", "r²SCAN puts the filled 5f levels of uranium too high and the empty ones too low, so the real gap may be much wider than r²SCAN's.", "With spin–orbit coupling a gap in r²SCAN+rVV10 is usually too narrow, so it needn't be nearer the real one than the gap without.", "r²SCAN+rVV10 can choose the wrong magnetic order, or give one to a crystal that really has none."], "caution": "The crystal's structure or ground state is in some doubt; see the notes after the results.", "values": {"sites": {"Cs": {"Vzz_1e21_V_per_m2": -3.51, "asymmetry": 0.64, "isotope": "133Cs", "quadrupole_coupling_size_MHz": 0.291, "highest_NQR_line_MHz": 0.06}, "Na": {"Vzz_1e21_V_per_m2": 0.39, "asymmetry": 0.11, "Vzz_axis": "at 55° to its shortest bond (to Se)", "isotope": "23Na", "quadrupole_coupling_size_MHz": 0.987, "highest_NQR_line_MHz": 0.494}, "U": {"Vzz_1e21_V_per_m2": null}, "Se1": {"Vzz_1e21_V_per_m2": -5.3, "asymmetry": 0.13}, "Se2": {"Vzz_1e21_V_per_m2": -3.82, "asymmetry": 0.42}}}, "structure": {"cell": {"a": 16.472, "b": 4.463, "c": 8.289, "beta": 110.1}, "sites": [["Cs", "4i", 0.1352, 0, 0.5615], ["Na", "4i", 0.3206, 0, 0.0267], ["U", "2a", 0, 0, 0], ["Se", "4i", 0.1828, 0, 0.1695], ["Se", "4i", 0.4933, 0, 0.2248]], "relaxed_in": "r²SCAN+rVV10", "starting_structure": "a calculated one from the Alexandria database"}, "ground_state": {"method": "r²SCAN+rVV10", "program": "dft", "energy_above_hull_meV_per_atom": 34, "magnetic_order": "antiferromagnetic"}, "notes_on_the_results": {"notes": ["In 10²¹ V/m², Vzz comes out as +11.4 (asymmetry 0.29) at U. That isn't given as a value, since the f shell may be partly filled, and this calculation can't be relied on for which of its orbitals are filled.", "The remaining notes are on the crystal's structure and ground state.", "The ground state's band edges weren't searched for again with spin–orbit coupling, so its gap with that may be too wide."]}, "run_times": {"this_property": ["r²SCAN+rVV10 single point with electric field gradients (36 atoms, 60 k-points, spin-polarised): 15 min on 16 vCPUs (Intel Xeon)."]}}